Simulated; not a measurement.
{"formula": "TaPd12Al3", "space_group": "P4/mmm", "property": "relaxed structure and formation energy", "method": {"name": "r²SCAN", "program": "dft", "known_error": "On alloys and other crystals with few anions or none in our tests, it missed measured formation enthalpies by 0.05 eV per atom and volumes by 1.5% on average. Its competing phases and elements may have used any of our builds. Put on one zero, their energies agreed within 0.13 meV per atom in nine of ten, but about one magnetic run in fifty ended in another state."}, "notes": ["A learned potential took the relaxation's first steps, and DFT finished it. No distortion of lower symmetry was looked for, except any that an order of spins or orbitals brings, so the crystal may be unstable against one.", "The values with spin–orbit coupling rest on a further run, with no atom moved. All the others leave it out.", "The hull is built from a list of measured and predicted phases of these elements, in the same method. Most of those were relaxed by a learned potential and then loosely by DFT, which in a few left the potential's cell as it was.", "In our tests the cohesive energies of 22 transition metals missed by 0.4 eV per atom on average, and a compound carries its elements' errors in proportion.", "The states at the Fermi level are averaged over about 0.1 eV.", "A label such as Pd1 counts that element's sites, in the structure's order.", "The formation energy is relative to bcc Ta, fcc Pd (ferromagnetic in r²SCAN, unlike the real metal; the moments lower that metal by about 10 meV per Pd atom) and fcc Al.", "Our list of phases has no other structure of this formula, so none was compared."], "structure": {"cell": {"a": 3.895, "c": 15.501}, "sites": [["Ta", "1a", 0, 0, 0], ["Pd", "1c", 0.5, 0.5, 0], ["Pd", "1d", 0.5, 0.5, 0.5], ["Pd", "2h", 0.5, 0.5, 0.2499], ["Pd", "4i", 0, 0.5, 0.1246], ["Pd", "4i", 0, 0.5, 0.3756], ["Al", "1b", 0, 0, 0.5], ["Al", "2g", 0, 0, 0.2581]], "relaxed_in": "r²SCAN", "before_relaxation": {"source": "a calculated one from the Alexandria database", "space_group": "P4/mmm", "cell": {"a": 3.926, "c": 15.677}, "sites": [["Ta", "1a", 0, 0, 0], ["Pd", "1c", 0.5, 0.5, 0], ["Pd", "1d", 0.5, 0.5, 0.5], ["Pd", "2h", 0.5, 0.5, 0.2501], ["Pd", "4i", 0, 0.5, 0.1247], ["Pd", "4i", 0, 0.5, 0.3756], ["Al", "1b", 0, 0, 0.5], ["Al", "2g", 0, 0, 0.2572]]}}, "values": {"formation_energy_eV_per_atom": -0.606, "energy_above_hull_meV_per_atom": 22, "cohesive_energy_eV_per_atom": 4.85, "band_gap_eV": 0.0, "states_at_fermi_level_per_eV_per_atom": 0.46, "unenhanced_sommerfeld_coefficient_mJ_per_K2_per_mol_of_atoms": 1.08, "density_g_per_cm3": 10.86, "volume_Å3_per_atom": 14.7, "magnetic_order": "none", "formation_energy_with_spin_orbit_eV_per_atom": -0.604, "band_gap_with_spin_orbit_eV": 0.0, "states_at_fermi_level_with_spin_orbit_per_eV_per_atom": 0.46, "dimensions_of_bonding": 3, "is_polar": false, "nearest_neighbours_Å": {"Pd–Al": 2.67, "Pd–Pd": 2.74, "Ta–Pd": 2.74}, "neighbours": {"Ta": "12 Pd (8 at 2.74 and 4 at 2.75 Å) [cuboctahedron]", "Pd1": "8 Pd at 2.74 Å and 4 Ta at 2.75 Å [cuboctahedron]", "Pd2 and Pd3": "8 Pd at 2.74 to 2.75 Å and 4 Al at 2.75 to 2.76 Å [cuboctahedron]", "Pd4": "2 Ta at 2.74 Å, 8 Pd (2 at 2.74 and 6 at 2.75 Å) and 2 Al at 2.84 Å [cuboctahedron]", "Pd5": "4 Al (2 at 2.67 and 2 at 2.74 Å) and 8 Pd (2 at 2.74 and 6 at 2.75 Å) [cuboctahedron]", "Al1 and Al2": "12 Pd at 2.67 to 2.84 Å [cuboctahedron]"}, "shortest_distances_of_other_pairs_Å": {"Al–Al": 3.75, "Ta–Ta": 3.9}, "lowest_mixture_of_other_formulas": [{"formula": "Pd2Al", "space_group": "Pnma", "share_of_atoms": 0.562, "formation_energy_eV_per_atom": -0.828, "structure_is_from": "the Materials Project"}, {"formula": "TaPd5", "space_group": "Cmmm", "share_of_atoms": 0.25, "formation_energy_eV_per_atom": -0.4, "structure_is_from": "Alexandria"}, {"formula": "TaPd8", "space_group": "I4/mmm", "share_of_atoms": 0.188, "formation_energy_eV_per_atom": -0.328, "structure_is_from": "OQMD"}], "energy_above_that_mixture_meV_per_atom": 22}, "notes_on_the_results": {"notes": ["The relaxed crystal is itself among the listed phases, one from Alexandria.", "No lower state came from starting with parallel spins."]}, "run_times": {"relaxation_and_ground_state": ["The learned potential PET-MAD, first guess at the structure, which DFT may not use (16 atoms): 18 s on 4 vCPUs (AMD EPYC).", "r²SCAN single point, 5 runs (16 atoms): from 17 s (32 k-points, spin-polarised) to 34 s (864 k-points) on 4 vCPUs, summing to 1.9 min.", "r²SCAN relaxation (16 atoms, 196 k-points, 5 steps): 12 s on 16 vCPUs (Intel Xeon).", "r²SCAN single point with band energies (16 atoms, 196 k-points, bands at 111 k-points): 33 s on 4 vCPUs (Intel Xeon 6975P-C).", "r²SCAN single point with density of states (16 atoms, 98 k-points, 784-point k-mesh for the density of states): 23 s on 4 vCPUs (AMD EPYC).", "r²SCAN+SOC single point with density of states (16 atoms, 98 k-points, 784-point k-mesh for the density of states): 25 s on 16 vCPUs (Intel Xeon).", "Together these used 22 vCPU-minutes."]}}